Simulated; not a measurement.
{"formula": "HfFeGa5", "space_group": "P4/mmm", "property": "magnetic moments under pressure", "method": {"name": "r²SCAN, from cells of slightly less and more volume with the shape and atoms relaxed, at 0 K", "program": "dft", "known_error": "In our tests of r²SCAN on three strongly magnetic metals, the net moment's fall with pressure was within 12% of the measured one in two of them, but three times too small in YFe₂, and in 29 crystals whose d ln m/d ln V was 1 or more, another meta-GGA found no magnetic order in half, and typically differed by a factor of two in the rest."}, "notes": ["The values leave out spin–orbit coupling.", "The remaining notes are on the crystal's structure and ground state.", "r²SCAN puts the magnetic metals Cr, Fe and Co too low in energy beside many of their compounds, so one that has been made can seem unstable, most of all where that element is among its competing phases.", "r²SCAN can give a metal moments that are too large, or that the real one lacks, and can choose the wrong order."], "structure": {"cell": {"a": 4.097, "c": 6.656}, "sites": [["Hf", "1a", 0, 0, 0], ["Fe", "1b", 0, 0, 0.5], ["Ga", "1c", 0.5, 0.5, 0], ["Ga", "4i", 0, 0.5, 0.3032]], "relaxed_in": "r²SCAN", "starting_structure": "a calculated one from the Alexandria database"}, "values": {"log_moment_slope_with_log_volume": 2.64, "hydrostatic_bulk_modulus_GPa": 107}, "ground_state": {"method": "r²SCAN", "program": "dft", "energy_above_hull_meV_per_atom": 13, "magnetic_order": "antiferromagnetic"}, "notes_on_the_results": {"notes": ["With 2% less and more volume (steps of 0.02 in ln V), and the shape and atoms relaxed, in the same magnetic order, the pressure changes by +2.26 and −2.04 GPa, which is a bulk modulus of 107 GPa. Each 1% of volume changes a by 0.36% and c by 0.29%.", "The integral of the spin density's size, which is 0.33 μB per atom, changes by −5.28% when squeezed and by +5.30% when stretched, so d ln m/d ln V is 2.64."]}, "run_times": {"this_property": ["r²SCAN relaxation in a fixed cell, 5 runs (14 atoms, 392 k-points, spin-polarised): from 24 s (3 steps) to 42 s (2 steps) on 16 vCPUs (AMD EPYC), summing to 2.6 min."]}}